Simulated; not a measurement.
{"formula": "Ca3Ni6Pd2Pt", "space_group": "R-3m", "property": "magnetic ground state among collinear orders", "method": {"name": "r²SCAN", "program": "dft", "known_error": "On metals of V to Ni other than oxides and halides in our tests, it told rightly whether a magnet has a net moment or is an antiferromagnet in 82 of 96, made strong magnets' net moments 14% too large on average, and gave moments to 13 of 22 that have no magnetic order. Its competing phases and elements may have used any of our builds. Put on one zero, their energies agreed within 0.13 meV per atom in nine of ten, but about one magnetic run in fifty ended in another state."}, "notes": ["The moments are spins alone, and a site's is that within a sphere whose radius is about 0.4 of its atom's shortest bond.", "A label such as Ca2 counts that element's sites, in the structure's order.", "The values with spin–orbit coupling rest on a further run, with no atom moved and the spins started along c. All the others leave it out.", "Moments that are too large can reverse the polarisation's sign, as they do in iron.", "In our tests r²SCAN made most magnetic metals' net moments too large, a few by over half. A weak moment can be several times too large, and even a large one may not be real."], "caution": "Some of these results are doubtful; see the notes after them.", "values": {"magnetic_order": "ferromagnetic", "kind_of_order_is_decided_in_this_method": false, "net_moment_μB_per_formula_unit": 2.85, "magnetisation_T": 0.18, "site_moments_μB": {"Ca2": -0.04, "Ni": 0.53, "Pd": 0.12, "Pt": 0.08}, "spin_polarisation_at_fermi_level_percent": -51, "with_spin_orbit": {"sizes_of_spin_moments_μB": {"Ni": 0.51}, "net_spin_moment_μB_per_formula_unit": 2.76}, "without_it_on_the_same_k_points": {"sizes_of_spin_moments_μB": {"Ni": 0.52}, "net_spin_moment_μB_per_formula_unit": 2.8}, "list_of_orders": [{"order": "parallel spins", "energy_meV_per_magnetic_atom": 0}, {"order": "spins opposed in none of the Ni–Ni pairs at 2.53 Å, none at 4.23 Å and all at 4.51 Å", "energy_meV_per_magnetic_atom": 1.3}, {"order": "spins opposed in none of the Ni–Ni pairs at 2.53 Å, all at 4.23 Å and none at 4.51 Å", "energy_meV_per_magnetic_atom": 9.0}, {"order": "spins opposed in none of the Ni–Ni pairs at 2.53 Å, all at 4.23 Å and all at 4.51 Å", "energy_meV_per_magnetic_atom": 10.4}]}, "structure": {"cell": {"a": 5.029, "c": 25.504}, "sites": [["Ca", "3a", 0, 0, 0], ["Ca", "6c", 0, 0, 0.1395], ["Ni", "18h", 0.1656, 0.8344, 0.2504], ["Pd", "6c", 0, 0, 0.3325], ["Pt", "3b", 0, 0, 0.5]], "relaxed_in": "r²SCAN", "starting_structure": "a calculated one from the Open Quantum Materials Database"}, "ground_state": {"method": "r²SCAN", "program": "dft", "energy_above_hull_meV_per_atom": 55}, "notes_on_the_results": {"notes": ["By their coarse meshes of k-points, the list's energies can be several meV off.", "The polarisation is averaged over about 0.1 eV, and is negative since it favours the minority spin.", "The magnetic order is undecided, since the lowest states are too close to rank with confidence. One of them has opposed spins and no net moment, and the values are for another.", "This is the lowest state found from 16 collinear starts. The list's distances and energies, per Ni, are from rougher runs with fewer k-points, on the structure relaxed from parallel spins. With the full k-points, and relaxed only where that promised a gain, the best other state lies 2.6 meV per Ni higher. The list leaves out further states, from +23 up."]}}